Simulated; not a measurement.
{"formula": "Ba4AuN", "space_group": "Cmcm", "property": "plasma frequency and Fermi velocity", "method": {"name": "r²SCAN", "program": "The DFT code and BoltzTraP2 26.3.1", "known_error": "In our tests on 28 metals, its plasma frequencies missed the measured ones by 13% in the median and were mostly too high, most of all in the magnets Fe and FeSn, at 1.7 and 2.6 times the measured."}, "notes": ["BoltzTraP2 interpolated the bands from 203 irreducible k-points. The sums over the Fermi surface are at 300 K, without spin–orbit coupling. The plasma frequency is Drude's, unscreened. All electrons are taken to have one mean free path λ, which isn't calculated. Correlations that make electrons heavier are left out."], "values": {"plasma_frequency_eV": 1.71, "rms_fermi_velocity_1e5_m_per_s": 2.91, "resistivity_times_mean_free_path_1e-16_ohm_m2": 50.5, "lowest_plasma_frequency_eV": 1.53, "highest_plasma_frequency_eV": 1.99, "resistivity_times_mean_free_path_along_best_axis_1e-16_ohm_m2": 40.6, "resistivity_times_mean_free_path_along_worst_axis_1e-16_ohm_m2": 60.3}, "structure": {"cell": {"a": 10.462, "b": 8.579, "c": 11.261}, "sites": [["Ba", "8f", 0, 0.2166, 0.0599], ["Ba", "8g", 0.1901, 0.5417, 0.25], ["Au", "4c", 0, 0.8833, 0.25], ["N", "4c", 0, 0.3668, 0.25]], "relaxed_in": "r²SCAN", "starting_structure": "a calculated one from the Alexandria database"}, "ground_state": {"method": "r²SCAN", "program": "dft", "energy_above_hull_meV_per_atom": 29, "magnetic_order": "none"}, "notes_on_the_results": {"notes": ["The plasma frequency is 1.99 eV along c, 1.57 along a and 1.53 along b, with a root mean square of 1.71. On their own k-mesh, these sums have 0.56 states per eV and atom at the Fermi level.", "The resistivity times λ is 40.6 × 10⁻¹⁶ Ω m² along c, 54.9 along a and 60.3 along b, with a harmonic mean of 50.5."]}, "run_times": {"this_property": ["r²SCAN single point with band energies, 5 runs (12 atoms, 96 k-points): from 17 s (bands at 32 k-points) to 48 s (bands at 320 k-points) on 16 vCPUs, summing to 2.4 min.", "BoltzTraP2, band interpolation and Boltzmann transport, 3 runs (12 atoms, 7 bands): from 2 s (32 irreducible k-points) to 3 s (203 irreducible k-points) on 4 vCPUs (AMD EPYC), summing to 7 s.", "Together these used 39 vCPU-minutes."]}}